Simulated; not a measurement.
{"material": "amorphous Al₀.₈Lu₀.₂O₁.₅ on 4H-SiC", "family": "amorphous insulators on GaN and silicon carbide", "design": {"channel": "4H-SiC", "host": "Al", "guest": "Lu", "share": 0.2, "nitrogen": 0}, "what": "one cell of amorphous Al₀.₈Lu₀.₂O₁.₅", "formula": "Al37Lu9O69", "method": "Quenched from the melt with the learned potential PET-MAD, which also gave the vibrations, and relaxed with its cell in r²SCAN (our DFT code). The gap with vibrations is from one snapshot, so its difference from the gap at rest is noisy. A gap is at Γ. It passes over one filled level for every 20 anions, and up to as many empty ones that are spread over fewer than ten atoms. Our DFT code is version 0.2.0, and VASP is version 6.6.1, in our patched build r10. PET-MAD gives forces in two ways, as the gradient of its energy and by a quicker direct prediction, which needn't agree with it. This cell was quenched with the gradient, and the glasses in the method's own check against measurements with the direct forces. The optical permittivity is from r²SCAN in VASP.", "check_against_measurements": {"summary": "Barriers for holes were compared with 18 photoemission values from three groups, mostly of simple oxides on GaN. A change of insulator within one group's values was 0.63 eV off, against 1.03 eV for predicting no change, but among the metal oxides alone it was hardly better than predicting no change. Barriers for electrons failed the same check (1.6 eV off, no better than no change), and oxynitrides, the interface's own dipole and the other properties are unchecked.", "properties": {"barrier for holes": {"bar": "missed, with an error in a change of 0.63 eV, where 0.5 was allowed and predicting no change gives 1.03", "least_change_taken_as_resolved": "0.65 eV"}}, "failed": {"barrier for electrons": "an error in a change of 1.63 eV, against a bar of 0.50 and 1.60 for predicting no change"}}, "known_limit": "Against 12 measured cases on GaN and SiC, ten of this method's conduction edges were within about 0.8 eV, as often high as low. MgO's was about 3 eV too low, and that of an oxide of Al and Ti 1.5 eV too high. So a change in the barrier for electrons between insulators was no better than predicting none.", "caveats": ["By our own rule, a cell is partly crystallised if its cations' strongest Bragg peak is over half a perfect crystal's. Glassy ones have 0.15 to 0.4 of it, and some lie between.", "The hybrid's gaps of these glasses can miss those of real films by about 2 eV either way. Silica's is 9.9 eV against a measured 8.9 (Afanas'ev and Stesmans, 2000), and MgO's barriers on GaN are 2.3 eV for holes and 0.1 for electrons, against a measured 1.2 and 2.8 (Supardan and colleagues, 2019)."], "quench_ps": 13.8, "partly_crystallised": false, "density_g_cm3": 4.326, "optical_permittivity_zz": 2.788, "gap_ev": {"r2scan": 4.197, "hse06": 5.321, "dielectric_dependent_pbe0": 7.124, "dielectric_dependent_pbe0_with_vibrations": 6.809}, "cations": {"Al": {"anions_around": 4.459, "median_bond_angstrom": 1.803}, "Lu": {"anions_around": 5.667, "median_bond_angstrom": 2.232}}, "largest_force_left_ev_angstrom": 0.055, "structure_from_learned_potential": {"lattice_angstrom": [[11.23, 0.0, 0.0], [0.0, 11.23, 0.0], [0.0, 0.0, 11.23]], "sites_fractional": [["O", 0.3228, 0.9003, 0.659], ["Al", 0.5027, 0.9873, 0.8603], ["O", 0.105, 0.9626, 0.7757], ["O", 0.9226, 0.5784, 0.6033], ["Al", 0.6553, 0.1456, 0.0211], ["O", 0.665, 0.2976, 0.0062], ["Lu", 0.8487, 0.9319, 0.0148], ["Lu", 0.9519, 0.5709, 0.2008], ["Al", 0.3686, 0.9056, 0.2916], ["O", 0.3181, 0.8887, 0.4427], ["O", 0.0765, 0.9497, 0.3244], ["Al", 0.7129, 0.4737, 0.2651], ["O", 0.2627, 0.8512, 0.1848], ["Al", 0.3606, 0.1738, 0.9345], ["O", 0.9111, 0.1423, 0.3453], ["Lu", 0.3773, 0.5057, 0.5511], ["Al", 0.3862, 0.2172, 0.3948], ["Al", 0.1805, 0.2549, 0.5772], ["O", 0.8237, 0.5138, 0.3783], ["Al", 0.4919, 0.5619, 0.1426], ["O", 0.2746, 0.1471, 0.5099], ["O", 0.874, 0.373, 0.764], ["O", 0.2132, 0.2477, 0.9156], ["O", 0.7126, 0.4446, 0.5958], ["O", 0.5134, 0.8264, 0.3097], ["Al", 0.9174, 0.7289, 0.8599], ["O", 0.7417, 0.914, 0.3211], ["O", 0.5894, 0.8733, 0.5449], ["Al", 0.8199, 0.7893, 0.3623], ["O", 0.1007, 0.6253, 0.1012], ["O", 0.6678, 0.2289, 0.7197], ["Al", 0.144, 0.3197, 0.2967], ["O", 0.6855, 0.6522, 0.6564], ["O", 0.4648, 0.4192, 0.0737], ["O", 0.5179, 0.1096, 0.9587], ["O", 0.0643, 0.6567, 0.7606], ["O", 0.104, 0.2, 0.1926], ["Al", 0.8484, 0.0969, 0.4873], ["Al", 0.2473, 0.9202, 0.7966], ["O", 0.5705, 0.5298, 0.2693], ["O", 0.4901, 0.4691, 0.6844], ["Al", 0.2963, 0.7712, 0.5585], ["Al", 0.1193, 0.2727, 0.0468], ["O", 0.7558, 0.0739, 0.931], ["Al", 0.0443, 0.8976, 0.4651], ["Al", 0.619, 0.0256, 0.5459], ["Lu", 0.7193, 0.8325, 0.6919], ["O", 0.6947, 0.8586, 0.0945], ["O", 0.5479, 0.6665, 0.0454], ["O", 0.6178, 0.9939, 0.7582], ["O", 0.9175, 0.8004, 0.4856], ["Al", 0.9957, 0.7252, 0.617], ["O", 0.2188, 0.3888, 0.1049], ["O", 0.9245, 0.746, 0.252], ["Al", 0.635, 0.7732, 0.9788], ["Al", 0.3486, 0.0088, 0.5423], ["O", 0.89, 0.5735, 0.8747], ["O", 0.2525, 0.5262, 0.8967], ["O", 0.6361, 0.0945, 0.1743], ["O", 0.2817, 0.6409, 0.6591], ["Al", 0.0154, 0.0758, 0.2506], ["Al", 0.7756, 0.5791, 0.5256], ["O", 0.6417, 0.4754, 0.8652], ["Al", 0.238, 0.3794, 0.8182], ["Al", 0.0204, 0.0584, 0.6952], ["O", 0.3467, 0.0326, 0.8543], ["O", 0.3432, 0.6129, 0.1287], ["O", 0.7675, 0.0232, 0.6117], ["O", 0.499, 0.2446, 0.2639], ["Lu", 0.0744, 0.8267, 0.1539], ["O", 0.4264, 0.3034, 0.8592], ["Lu", 0.9084, 0.336, 0.3918], ["O", 0.7063, 0.6947, 0.4302], ["Al", 0.9964, 0.2719, 0.8046], ["Al", 0.2174, 0.6528, 0.8008], ["O", 0.2818, 0.349, 0.6646], ["Lu", 0.3781, 0.7876, 0.0446], ["O", 0.984, 0.2987, 0.9687], ["O", 0.904, 0.1325, 0.7748], ["O", 0.1046, 0.3108, 0.4519], ["Al", 0.4591, 0.1007, 0.1793], ["O", 0.0934, 0.199, 0.6923], ["Al", 0.5575, 0.7574, 0.4443], ["Al", 0.6495, 0.1994, 0.3002], ["O", 0.8602, 0.2439, 0.5489], ["Al", 0.3691, 0.3278, 0.1635], ["O", 0.4801, 0.0912, 0.575], ["Al", 0.7457, 0.0958, 0.7678], ["O", 0.4256, 0.6812, 0.4919], ["O", 0.6786, 0.1202, 0.4315], ["O", 0.3562, 0.186, 0.0932], ["O", 0.7576, 0.7846, 0.8839], ["Al", 0.5436, 0.3772, 0.9418], ["O", 0.7925, 0.5052, 0.1289], ["O", 0.0283, 0.4162, 0.2643], ["Al", 0.6212, 0.9124, 0.2208], ["O", 0.3903, 0.0668, 0.3205], ["O", 0.5117, 0.844, 0.911], ["O", 0.9907, 0.0237, 0.5446], ["O", 0.2621, 0.7838, 0.8818], ["Lu", 0.8125, 0.4203, 0.9599], ["O", 0.0862, 0.4102, 0.7798], ["O", 0.4462, 0.3294, 0.4898], ["Al", 0.9714, 0.5157, 0.7495], ["O", 0.9054, 0.8059, 0.7192], ["O", 0.7401, 0.3207, 0.2873], ["Al", 0.7783, 0.3172, 0.6538], ["O", 0.4668, 0.9468, 0.1433], ["O", 0.2983, 0.3211, 0.3059], ["O", 0.9792, 0.9991, 0.1223], ["Al", 0.6307, 0.5214, 0.7154], ["O", 0.1297, 0.7877, 0.5454], ["Lu", 0.4791, 0.2709, 0.6632], ["Al", 0.2233, 0.5412, 0.059], ["O", 0.9789, 0.8036, 0.9808]]}, "structure_after_r2scan": {"lattice_angstrom": [[11.302, 0.076, -0.064], [0.076, 11.335, 0.096], [-0.064, 0.096, 11.02]], "sites_fractional": [["O", 0.325, 0.9028, 0.6588], ["Al", 0.5013, 0.989, 0.856], ["O", 0.1053, 0.9648, 0.7784], ["O", 0.9227, 0.5822, 0.6027], ["Al", 0.6537, 0.1421, 0.0185], ["O", 0.665, 0.2927, 0.0043], ["Lu", 0.845, 0.9253, 0.0247], ["Lu", 0.9484, 0.5746, 0.1942], ["Al", 0.3715, 0.9048, 0.2898], ["O", 0.3174, 0.8869, 0.4407], ["O", 0.0783, 0.9497, 0.3245], ["Al", 0.7119, 0.4725, 0.2644], ["O", 0.266, 0.849, 0.1837], ["Al", 0.3602, 0.1737, 0.9335], ["O", 0.9085, 0.1403, 0.34], ["Lu", 0.3759, 0.5068, 0.5486], ["Al", 0.3886, 0.2158, 0.4005], ["Al", 0.1799, 0.2567, 0.5765], ["O", 0.8242, 0.5108, 0.3769], ["Al", 0.4913, 0.5588, 0.1421], ["O", 0.2718, 0.1483, 0.5097], ["O", 0.8743, 0.3755, 0.7613], ["O", 0.2139, 0.2494, 0.9156], ["O", 0.7117, 0.4475, 0.5938], ["O", 0.5152, 0.8244, 0.3106], ["Al", 0.9168, 0.725, 0.8643], ["O", 0.7433, 0.9171, 0.3183], ["O", 0.5911, 0.8756, 0.5451], ["Al", 0.8213, 0.7928, 0.362], ["O", 0.1046, 0.6275, 0.1061], ["O", 0.6702, 0.2303, 0.7177], ["Al", 0.1456, 0.323, 0.2923], ["O", 0.6845, 0.6531, 0.6564], ["O", 0.4658, 0.417, 0.0753], ["O", 0.5178, 0.1103, 0.9527], ["O", 0.0638, 0.6548, 0.7633], ["O", 0.1056, 0.1997, 0.1936], ["Al", 0.8453, 0.0974, 0.4861], ["Al", 0.2476, 0.9218, 0.7961], ["O", 0.5707, 0.5288, 0.2721], ["O", 0.4916, 0.4678, 0.6836], ["Al", 0.2984, 0.7731, 0.5603], ["Al", 0.1199, 0.2736, 0.0463], ["O", 0.7531, 0.0659, 0.931], ["Al", 0.0444, 0.9009, 0.4685], ["Al", 0.618, 0.0271, 0.5565], ["Lu", 0.7212, 0.831, 0.6935], ["O", 0.688, 0.8525, 0.097], ["O", 0.5448, 0.6633, 0.0424], ["O", 0.6135, 0.0003, 0.7492], ["O", 0.9197, 0.8052, 0.4862], ["Al", 0.9963, 0.7267, 0.6185], ["O", 0.2182, 0.388, 0.1074], ["O", 0.9243, 0.748, 0.2508], ["Al", 0.6328, 0.7692, 0.9787], ["Al", 0.3488, 0.0096, 0.5351], ["O", 0.8925, 0.5705, 0.8797], ["O", 0.2513, 0.5252, 0.8977], ["O", 0.6339, 0.0935, 0.175], ["O", 0.2815, 0.6413, 0.6593], ["Al", 0.017, 0.0762, 0.2485], ["Al", 0.7774, 0.5788, 0.5241], ["O", 0.6415, 0.4738, 0.8661], ["Al", 0.2367, 0.3814, 0.8176], ["Al", 0.0198, 0.0622, 0.6973], ["O", 0.3443, 0.033, 0.8556], ["O", 0.3438, 0.6105, 0.1303], ["O", 0.7717, 0.0216, 0.6153], ["O", 0.4984, 0.2419, 0.2666], ["Lu", 0.0783, 0.8269, 0.1565], ["O", 0.4253, 0.3046, 0.8598], ["Lu", 0.9102, 0.3323, 0.3831], ["O", 0.7101, 0.6972, 0.4291], ["Al", 0.9964, 0.2736, 0.8032], ["Al", 0.2163, 0.6531, 0.8018], ["O", 0.2799, 0.351, 0.6628], ["Lu", 0.3794, 0.7857, 0.0433], ["O", 0.9838, 0.2976, 0.9687], ["O", 0.9041, 0.1366, 0.7767], ["O", 0.1029, 0.3137, 0.4489], ["Al", 0.4599, 0.1007, 0.1837], ["O", 0.0922, 0.2005, 0.692], ["Al", 0.5607, 0.7575, 0.4491], ["Al", 0.6499, 0.1989, 0.3007], ["O", 0.8581, 0.2447, 0.5447], ["Al", 0.3713, 0.3253, 0.1657], ["O", 0.4771, 0.0953, 0.5687], ["Al", 0.7481, 0.0957, 0.767], ["O", 0.4302, 0.6832, 0.4968], ["O", 0.6787, 0.1194, 0.4354], ["O", 0.3579, 0.1861, 0.0941], ["O", 0.7563, 0.7798, 0.8865], ["Al", 0.5434, 0.3762, 0.9416], ["O", 0.7885, 0.5052, 0.126], ["O", 0.0275, 0.4171, 0.2542], ["Al", 0.6186, 0.9119, 0.2222], ["O", 0.3935, 0.0643, 0.3272], ["O", 0.5124, 0.8461, 0.9085], ["O", 0.9898, 0.0266, 0.5448], ["O", 0.2617, 0.7831, 0.8808], ["Lu", 0.8115, 0.4153, 0.9597], ["O", 0.0853, 0.4103, 0.7784], ["O", 0.4456, 0.3316, 0.4901], ["Al", 0.9715, 0.5163, 0.7503], ["O", 0.9053, 0.8036, 0.7222], ["O", 0.7375, 0.3196, 0.2842], ["Al", 0.7785, 0.3189, 0.6507], ["O", 0.4649, 0.9499, 0.1444], ["O", 0.2987, 0.3185, 0.3079], ["O", 0.9833, 1.0, 0.118], ["Al", 0.6296, 0.5224, 0.7136], ["O", 0.1305, 0.7901, 0.5497], ["Lu", 0.4813, 0.2715, 0.665], ["Al", 0.2234, 0.5406, 0.062], ["O", 0.9757, 0.7998, 0.9861]]}, "run_times": ["r²SCAN and HSE06 on the channel's crystal in our DFT code (8 atoms): 8 s on 16 vCPUs (Intel Xeon).", "melt and quench of the insulator on the channel with PET-MAD, 10 runs (290 atoms): 1,516 to 2,910 s each on 16 vCPUs (AMD EPYC).", "r²SCAN relaxation of the stack in our DFT code, 10 runs (386 atoms): 184 to 541 s each on 16 vCPUs (Intel Xeon).", "melt, quench and vibrations of the glass with PET-MAD, on its energy's gradient, 6 runs (115 atoms): 3,887 to 4,027 s each on 4 vCPUs (AMD EPYC).", "r²SCAN relaxation of the glass in our DFT code, 6 runs (115 atoms): 118 to 233 s each on 16 vCPUs (AMD EPYC, Intel Xeon).", "levels of the glass in our DFT code, once with HSE06 and twice with dielectric-dependent PBE0, 6 runs (115 atoms): 235 to 729 s each on 16 vCPUs (AMD EPYC, Intel Xeon)."]}